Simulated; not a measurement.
{"property": "segregation of a dopant, solute or vacancy to a planar fault", "host": "Ag", "host_structure": "fcc", "fault": "coherent twin boundary on (1 1 1)", "guest": "Ta on a site of Ag", "series": ["Guests on sites of Ag at the coherent twin boundary on (1 1 1) in fcc Ag"], "definition": "A segregation energy is that of the cell with the guest at a site, less that with it at the reference, 7.1 Å from the fault's middle. A negative one means that the fault binds the guest.", "method": "r²SCAN, with plane waves and PAW, in a fixed periodic cell of 168 sites, in which the faults lie 17 Å apart and the guest 10.1 Å from its images. The learned potential PET-MAD, which knows no charge, relaxed 12 starts, with the guest or its neighbours pushed off each site. r²SCAN relaxed every atom, from each ideal site, keeping each start's symmetry. The plane waves faded out smoothly about a cutoff of 420 eV, with Gaussian smearing of 0.2 eV, and energies are taken to zero width. It was relaxed on 4×4×1 k-points, and its energy is on 6×6×2. The DFT code's search for lower electronic states ran on each final structure, on the coarser mesh, and included magnetic ones. PBEsol and RPBE repeated the main sites as single points on r²SCAN's structures, at 330 and 330 eV. The structures were scaled by 0.988 for PBEsol and 1.026 for RPBE, which brings the pure host to that functional's own volume. There is no spin–orbit coupling, and no vibration or temperature. Neighbours are listed out to 3.54 Å, or to 1.22 times the nearest one's distance if that is more.", "known_errors": "No segregation energy has been checked directly. The changes that they imply in an intrinsic fault's energy missed their check against four measured alloys of Cu and Ag, with 5 to 10% of solute: all fell, as measured, but the median error was 75% (8 mJ/m²), and the three of Cu fell too far. Wider or longer cells, or denser k-meshes, moved the energies of ten substitutional solutes in nonmagnetic elemental metals by 0.005 eV (5%) on average, and at most by 0.02. Larger cells weren't tried in compounds. A search with three times the starts and no symmetry changed one of 13 cases drawn at random, none of them an interstitial, by over 0.01 eV. That was Ni in TiN, by 0.06, which can leave its site in several directions. A metal's expansion is an estimate, corrected by the finer mesh's stress and a guessed stiffness, and can differ by 0.05 Å from its relaxed structure's.", "segregation_energy_on_the_site_nearest_the_fault's_middle_eV": {"r2SCAN": 0.069, "PBEsol": 0.071, "RPBE": 0.049}, "agreement": "The methods agree on the sign. They span 0.022, or 35% of their mean size.", "lowest_site_near_the_fault": {"height_ang": -2.37, "segregation_energy_eV": {"r2SCAN": 0.009, "PBEsol": 0.013, "RPBE": 0.006}}, "sites": [{"height_ang": 0.0, "segregation_energy_eV": {"r2SCAN": 0.069, "PBEsol": 0.071, "RPBE": 0.049}, "r2SCAN": {"without_the_guest": {"stacking": "hexagonal", "neighbours_ang": "12 Ag at 2.905", "bader_charge_e": 0.0}, "neighbours_ang": "6 Ag at 2.886, 6 Ag at 2.893", "move_off_the_site_ang": 0.0, "bader_charge_e": 1.18, "segregation_on_the_coarser_mesh_eV": 0.047}}, {"height_ang": -2.37, "segregation_energy_eV": {"r2SCAN": 0.009, "PBEsol": 0.013, "RPBE": 0.006}, "r2SCAN": {"without_the_guest": {"stacking": "cubic", "neighbours_ang": "12 Ag at 2.904", "bader_charge_e": 0.0}, "neighbours_ang": "12 Ag at 2.887", "move_off_the_site_ang": 0.0, "bader_charge_e": 1.18, "segregation_on_the_coarser_mesh_eV": 0.007}}, {"height_ang": -4.75, "segregation_energy_eV": {"r2SCAN": 0.004}, "r2SCAN": {"without_the_guest": {"stacking": "cubic", "neighbours_ang": "12 Ag at 2.903", "bader_charge_e": 0.0}, "neighbours_ang": "12 Ag at 2.887", "move_off_the_site_ang": 0.0, "bader_charge_e": 1.18, "segregation_on_the_coarser_mesh_eV": 0.008}}, {"height_ang": -7.12, "role": "the reference", "stands_at_eV": 0.0, "r2SCAN": {"without_the_guest": {"stacking": "cubic", "neighbours_ang": "12 Ag at 2.903", "bader_charge_e": 0.0}, "neighbours_ang": "12 Ag at 2.887", "move_off_the_site_ang": 0.0, "bader_charge_e": 1.18}}], "change_in_the_fault's_energy_for_each_percent_of_those_sites_mJ_per_m2": {"about": "It's an estimate for dilute guests spread at random, with no segregation. One part sums the energies on the 3 atomic planes of Ag nearest the fault, and is uncertain by about 0.3, from the reference alone. The other is from the clean fault's energies in the DFT code under biaxial strains of ±2%, as each per cent changes the lattice by −0%, taken as alike along all axes.", "r2SCAN": 1.9, "its_parts": {"from_the_sites": 1.9, "from_the_lattice": 0.0}}, "relaxation_volume_at_the_reference_from_the_cell's_pressure_r2SCAN_ang3": 0.0, "clean_fault_r2SCAN": {"energy_mJ_per_m2": 9.2, "expansion_along_the_normal_ang": 0.01, "volume_for_each_site_ang3": 17.31}, "perfect_crystal_r2SCAN": {"space_group": "Fm-3m (225)", "unstrained_cell_to_which_the_indices_refer": {"a_ang": 4.105, "b_ang": 4.105, "c_ang": 4.105, "alpha": 90.0, "beta": 90.0, "gamma": 90.0}, "bulk_modulus_at_fixed_shape_and_sites_GPa": 103}, "structures_r2SCAN": {"about": "The atoms are those nearest the guest, in Å from it, with z along the fault's normal.", "cell_ang": [[8.708, -5.028, 0.0], [0.0, 10.055, 0.0], [0.0, 0.0, 33.204]], "at_a_height_of_0.0_ang": ["Ta 0.000 0.000 0.000", "Ag 1.446 2.498 0.000", "Ag 2.886 0.003 0.000", "Ag -1.440 -2.501 0.000", "Ag 1.440 -2.501 0.000", "Ag -2.886 0.003 0.000", "Ag -1.446 2.498 0.000", "Ag 1.442 0.833 -2.366", "Ag 1.442 0.833 2.366", "Ag 0.000 -1.665 -2.366", "Ag 0.000 -1.665 2.366", "Ag -1.442 0.833 -2.366", "Ag -1.442 0.833 2.366", "Ag -2.903 -1.676 -2.373", "Ag -2.903 -1.676 2.373", "Ag 2.903 -1.676 -2.373", "Ag 2.903 -1.676 2.373", "Ag 0.000 3.353 -2.373", "Ag 0.000 3.353 2.373", "Ag -4.351 -2.512 0.000", "Ag 0.000 5.024 0.000", "Ag 4.351 -2.512 0.000", "Ag -1.452 -0.838 -4.746", "Ag -1.452 -0.838 4.746", "Ag 1.452 -0.838 -4.746", "Ag 1.452 -0.838 4.746", "Ag 1.450 -4.193 -2.375", "Ag 1.450 -4.193 2.375", "Ag -2.907 3.352 -2.375", "Ag -2.907 3.352 2.375"], "at_the_reference": ["Ta 0.000 0.000 0.000", "Ag 1.444 0.834 -2.356", "Ag -1.444 -0.834 2.356", "Ag 1.444 -0.834 2.356", "Ag 0.000 -1.667 -2.356", "Ag 0.000 1.667 2.356", "Ag -1.444 0.834 -2.356", "Ag 1.444 2.501 0.000", "Ag 2.888 0.000 0.000", "Ag -1.444 -2.501 0.000", "Ag 1.444 -2.501 0.000", "Ag -2.888 0.000 0.000", "Ag -1.444 2.501 0.000", "Ag 2.907 1.679 2.373", "Ag -2.907 -1.679 -2.373", "Ag 0.000 -3.357 2.373", "Ag 2.907 -1.679 -2.373", "Ag -2.907 1.679 2.373", "Ag 0.000 3.357 -2.373", "Ag 1.451 0.838 4.737", "Ag -1.451 -0.838 -4.738", "Ag 0.000 -1.676 4.737", "Ag 1.451 -0.838 -4.738", "Ag -1.451 0.838 4.737", "Ag 0.000 1.676 -4.738", "Ag 4.354 2.514 0.000", "Ag 0.000 -5.028 0.000", "Ag 2.904 -3.352 2.370", "Ag 1.451 -4.191 -2.369", "Ag -4.354 2.514 0.000"]}, "run_times": ["r²SCAN relaxation of the perfect crystal, in the DFT code (1 atoms): 11 s on 8 vCPUs (AMD EPYC).", "r²SCAN relaxation of a fault, with single points of it and of the perfect crystal, in the DFT code (14 atoms): 282 s on 16 vCPUs (AMD EPYC).", "a search of a guest's sites and forms on the learned potential PET-MAD (168 atoms): 58 s on 16 vCPUs (AMD EPYC).", "r²SCAN runs of the wide cell without a guest, in the DFT code, 2 runs (168 atoms): 102 to 309 s each on 16 vCPUs (AMD EPYC, Intel Xeon 6975P-C).", "r²SCAN relaxation and single point of a guest at one site, in the DFT code, 4 runs (168 atoms): 1,787 to 3,060 s each on 16 vCPUs (AMD EPYC, AMD EPYC 9755, Intel Xeon 6975P-C).", "PBEsol search for the perfect crystal's volume, in the DFT code (1 atoms): 5 s on 8 vCPUs (AMD EPYC).", "PBEsol single points on r²SCAN's structures, in the DFT code, 3 runs (168 atoms): 531 to 897 s each on 16 vCPUs (Intel Xeon, Intel Xeon 6975P-C).", "RPBE search for the perfect crystal's volume, in the DFT code (1 atoms): 6 s on 8 vCPUs (AMD EPYC).", "RPBE single points on r²SCAN's structures, in the DFT code, 3 runs (168 atoms): 718 to 1,996 s each on 16 vCPUs (AMD EPYC, Intel Xeon)."]}